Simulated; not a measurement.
{"formula": "K3Li2RhF9", "space_group": "P-3m1", "property": "effective masses", "method": {"name": "r²SCAN without spin–orbit coupling or phonons, as the bare bands' conductivity masses, averaged over each edge's carriers at 300 K", "program": "The DFT code and BoltzTraP2 26.3.1"}, "notes": ["A carrier's mass is the harmonic mean over directions.", "The distance to the next band is the least at one k-point, among the states within 0.1 eV of the edge.", "The masses are averaged over magnetic domains.", "A density-of-states mass is that of one band with both spins which would hold as many carriers.", "The moments are held in their order, which a real crystal may have lost at 300 K. Another order, even of nearly the same energy, can halve or double a heavy mass.", "Values are capped at 50 mₑ. A heavier mass is only rough, and the interpolation's noise can make it far too light.", "The remaining notes are on the crystal's structure and ground state.", "r²SCAN can choose the wrong magnetic order, or give one to a crystal that really has none."], "caution": "Some of these results are doubtful; see the notes after them.", "values": {"electron_mass_mₑ": 22, "electron_masses_by_direction_mₑ": {"in the ab plane": 16, "along c": "over 50"}, "electron_density_of_states_mass_mₑ": 7.5, "effective_density_of_conduction_states_at_300_K_per_cm3": 5.1e+20, "conduction_bottom_at": "Γ", "distance_to_the_next_conduction_band_of_its_spin_eV": 2.46, "distance_to_the_conduction_bottom_of_the_other_spin_eV": 2.29, "hole_mass_mₑ": 17, "hole_masses_by_direction_mₑ": {"in the ab plane": 12, "along c": "over 50"}, "hole_density_of_states_mass_mₑ": 13, "effective_density_of_valence_states_at_300_K_per_cm3": 1.2e+21, "valence_top_at": "L", "distance_to_the_next_valence_band_of_its_spin_eV": 0.0, "distance_to_the_valence_top_of_the_other_spin_eV": 0.33}, "structure": {"cell": {"a": 5.696, "c": 7.161}, "sites": [["K", "1a", 0, 0, 0], ["K", "2d", "1/3", "2/3", 0.2975], ["Li", "2d", "1/3", "2/3", 0.8875], ["Rh", "1b", 0, 0, 0.5], ["F", "3e", 0.5, 0, 0], ["F", "6i", 0.1594, 0.8406, 0.6533]], "relaxed_in": "r²SCAN", "starting_structure": "a calculated one from the Alexandria database"}, "ground_state": {"method": "r²SCAN", "program": "dft", "energy_above_hull_meV_per_atom": 21, "magnetic_order": "ferromagnetic", "kind_of_order_is_decided_in_this_method": false}, "notes_on_the_results": {"notes": ["Electrons, whose edge lies at Γ: 15.9 mₑ in the ab plane and 130 along c, with a harmonic mean of 22.4. Their density-of-states mass, that of one band with both spins which would hold as many carriers as all their valleys do, is 7.50 mₑ. At the edge's own wavevector, the next band of its spin lies 2.86 eV higher. Among the states within 0.1 eV of the edge, that vertical distance falls to about 2.46 eV. The other spin's edge lies about 2.29 eV higher.", "Holes, whose edge lies at L: 11.9 mₑ in the ab plane and 160 along c, with a harmonic mean of 17.2. Their density-of-states mass, that of one band with both spins which would hold as many carriers as all their valleys do, is 12.8 mₑ. At the edge's own wavevector, the next band of its spin lies 0.16 eV lower. Among the states within 0.1 eV of the edge, that vertical distance falls to zero. The other spin's edge lies about 0.33 eV lower.", "HSE06 puts the valence top at Γ, so the holes' masses may differ from these.", "The gap of these bands, 0.39 eV, is well under HSE06's, 2.22, so their edges may be other states than the real ones, or have other shapes.", "The remaining notes are on the crystal's structure and ground state.", "The magnetic order is undecided, since the lowest states are too close to rank with confidence.", "A distortion to a lower symmetry strains the crystal by up to 0.4% and shifts atoms by up to 0.01 Å, which is averaged out in the structure that is given.", "Without a U, the gap in r²SCAN of a compound with moments on an open d shell can be several times too narrow.", "The ground state leaves out spin–orbit coupling, which is strong on Rh, and can change or remove the moments, and with them the order and any gap."], "on_the_method": {"known_error": "We have no test on magnets or on bands as narrow as its electrons' and holes', whose masses depend strongly on the functional, and whose real carriers often hop as small polarons."}}, "run_times": {"this_property": ["r²SCAN single point with band energies, 5 runs (15 atoms, 192 k-points, spin-polarised): from 17 s (bands at 21 k-points) to 78 s (bands at 320 k-points) on 16 vCPUs, summing to 2.8 min.", "BoltzTraP2, band interpolation and Boltzmann transport (15 atoms, 11 bands, 358 irreducible k-points): 6 s on 4 vCPUs (AMD EPYC).", "Together these used 46 vCPU-minutes."]}}